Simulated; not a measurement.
{"formula": "SrZnCr(PO4)2", "space_group": "P-1", "property": "band gap", "method": {"name": "HSE06, without phonons or spin–orbit coupling", "program": "dft", "known_error": "In our tests on 44 magnetic insulators of 3d metals, HSE06 missed the measured gap, mostly an edge of absorption, by 0.7 eV on average, and was usually too wide."}, "notes": ["Excitations within a partly filled d shell can absorb light far below this gap.", "Coordinates of k are in the reciprocal axes of the conventional cell.", "The remaining notes are on the crystal's structure and ground state.", "r²SCAN+U can choose the wrong magnetic order, or give one to a crystal that really has none."], "structure": {"cell": {"a": 5.584, "b": 6.712, "c": 9.273, "alpha": 109.19, "beta": 102.65, "gamma": 98.8}, "sites": [["Sr", "2i", 0.2447, 0.2029, 0.4434], ["Zn", "2i", 0.5043, 0.4006, 0.1383], ["Cr", "2i", 0.1325, 0.8477, 0.0424], ["P", "2i", 0.1104, 0.5809, 0.2667], ["P", "2i", 0.3389, 0.0215, 0.794], ["O", "2i", 0.1195, 0.9254, 0.847], ["O", "2i", 0.1403, 0.415, 0.1096], ["O", "2i", 0.1555, 0.8039, 0.2534], ["O", "2i", 0.1559, 0.4781, 0.7128], ["O", "2i", 0.2444, 0.991, 0.6209], ["O", "2i", 0.3135, 0.5673, 0.4006], ["O", "2i", 0.4468, 0.1024, 0.1798], ["O", "2i", 0.4561, 0.2649, 0.9046]], "relaxed_in": "r²SCAN+U (U = 1 eV on Cr)", "starting_structure": "a calculated one from the Materials Project"}, "values": {"band_gap_eV": 3.66, "gap_type": "indirect", "valence_top_at": "zone-boundary point k = (0, 0.5, 0)", "conduction_bottom_at": "Γ", "least_direct_gap_eV": 3.69, "least_direct_gap_at": "Γ", "sizes_of_the_largest_moments_within_atomic_spheres_μB": {"Cr": 3.08}}, "ground_state": {"method": "r²SCAN+U", "program": "dft", "energy_above_hull_meV_per_atom": 37, "band_gap_eV": 2.39, "magnetic_order": "antiferromagnetic"}, "run_times": {"this_property": ["HSE06 single point with band energies (26 atoms, 36 k-points, bands at 8 k-points, spin-polarised): 3.1 min on 16 vCPUs (AMD EPYC)."]}}